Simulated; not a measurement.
{"formula": "Ag6Se2ClF", "space_group": "R3", "property": "Bader charges", "method": {"name": "r²SCAN, with Bader's analysis of the density", "program": "our DFT code", "known_error": "In our tests on over 100 crystals, our DFT code's and VASP's mean charges of an element differed by 0.01 e in the median, and by about 0.3 e at most, in perchlorates, where our DFT code's match a calculation with all the electrons."}, "notes": ["Sites are numbered by element in the order of the structure's list, and are given only where an element's atoms differ by 0.05 e or more.", "A Bader charge is not an oxidation state: in a salt it's usually smaller, and in an alloy it also counts how the atoms share the space.", "Our own script averages the atoms' charges, and gives any maximum of the density on a bond between two like atoms of a non-metal or metalloid to those atoms.", "The remaining notes are on the crystal's structure and ground state.", "r²SCAN puts Cu's and Ag's filled d levels too high, so such a compound's gap is typically 0.6 to 1.1 eV too narrow, and can close."], "caution": "The crystal's structure or ground state is in some doubt; see the notes after the results.", "values": {"mean_charges_e": {"Ag": 0.41, "Se": -0.54, "Cl": -0.63, "F": -0.77}, "charges_of_unlike_sites_e": {"Se1": -0.49, "Se2": -0.6}, "mean_basin_volumes_Å3": {"Ag": 18.6, "Se": 25.3, "Cl": 25.6, "F": 12.7}}, "structure": {"cell": {"a": 6.352, "c": 17.221}, "sites": [["Ag", "9b", 0, 0.56, 0], ["Ag", "9b", 0.0744, 0.2964, 0.5359], ["Se", "3a", 0, 0, 0.2247], ["Se", "3a", 0, 0, 0.7717], ["Cl", "3a", 0, 0, -0.0027], ["F", "3a", 0, 0, 0.4299]], "relaxed_in": "r²SCAN", "starting_structure": "a calculated one from the Alexandria database"}, "ground_state": {"method": "r²SCAN", "program": "our DFT code", "energy_above_hull_meV_per_atom": 29, "magnetic_order": "none"}, "notes_on_the_results": {"notes": ["The remaining notes are on the crystal's structure and ground state.", "The crystal's relaxation moved far from the starting structure."]}, "run_times": {"this_property": ["Our DFT code, r²SCAN single point with Bader charges (10 atoms, 6×6×6 k-mesh): 42 s on 4 vCPUs (Intel Xeon)."]}}